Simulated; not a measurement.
{"property": "core-level binding energies and their shifts (XPS)", "surface": "α-quartz SiO₂(10-10) with 7.6 vicinal silanols per nm²", "species": "AlMe3 (trimethylaluminium), adsorbed whole. Its Al is bonded to 1 O of the surface.", "structure_from": "r²SCAN+rVV10 in our DFT code relaxed it, after a search with a learned potential. It's the lowest structure found in which the adsorbate stays whole, and its reactions, which may lead lower, weren't searched for. In that functional it lies at -1.15 eV from the clean slab and the free adsorbate.", "series": ["Core levels after adsorption of the methylaluminium chlorides on α-quartz SiO₂(10-10) with 7.6 vicinal silanols per nm², changing the number of Cl", "Core levels after adsorption of compounds of Al on α-quartz SiO₂(10-10) with 7.6 vicinal silanols per nm², changing the ligands", "Core levels after adsorption of the compounds MMe3 on α-quartz SiO₂(10-10) with 7.6 vicinal silanols per nm², changing the central atom M", "Core levels after adsorption of AlMe3 on hydroxylated SiO₂, changing its form and face"], "slab": "The slab was cut from the bulk crystal, with six planes of Si. Its lowest layers are held at the bulk's places, and their cut bonds are capped with OH. Its top was annealed with the learned potential PET-MAD-S 1.6, and r²SCAN+rVV10 then chose among several forms. Here its cell has 30 Si, 70 O, 29 H, Al and 3 C in all, on 1.31 nm², which makes 0.76 of the added species per nm².", "definition": "A binding energy is the energy that takes one electron out of that atom's core shell, with the other electrons relaxed and the nuclei held, as in the main line of an X-ray photoelectron spectrum (XPS). It counts from the clean face's vacuum level, with the substrate's own lines held where they are on the clean face, as spectra are aligned in practice. A measured spectrum counts from the sample's Fermi level, and so lies several eV lower, so it's the distances between the lines here, the substrate's included, that compare with one. A shift is this line less the other, so that a positive one is a higher binding energy. Its initial-state part is the change in the depth of the shell's Kohn–Sham level without a hole, and its final-state part is the rest, which is negative where the hole is better screened. Satellites, multiplets and vibrations are left out.", "method": "Plane-wave PAW DFT in VASP 6.6.1, in r²SCAN, HSE06 and PBEsol, all on that one structure, with a cutoff of 450 eV, real-space projectors, Gaussian smearing of 0.05 eV, the Γ point, and the Coulomb kernel cut off across the vacuum. The PAW files are Si_GW, O, H, Al_GW and C. Each energy is the difference of two self-consistent total energies, with and without the hole (ΔSCF). The hole is spherical and has no spin, and the rest of the core is frozen. The runs have no spin. The electron leaves the slab. Our own classical correction turns the thin slab, with a hole in every cell, into a thick solid with one hole. It treats the hole as a charge in a layered dielectric (after Komsa and Pasquarello, Phys. Rev. Lett. 110, 095505, 2013), whose permittivity is the slab's own answer to a field in r²SCAN. With a hole the bands' fillings are held, with few or no empty bands, so VASP's warnings of too few bands and of their order are expected. The energy is minimised until a step gains under 3 meV, or for at most 16 steps (twice, if those still gain over 30), in PBEsol from the ground state's orbitals, and then in each other functional from the last one's. That aims at the state which grows out of the ground state, though where the hole pulls an empty level down, electrons can drift into it. Charges are Bader's, from critic2, and count the hole's own. They're only a rough guide to a shift, since a hole makes its atom's basin swell, and the border between two atoms of one element moves easily. So a species' gain of Bader electrons overstates what the hole draws from the slab, most of all where its atom is bonded to the surface. A bond here is a distance within about 0.4 Å of the sum of two covalent radii.", "scale": "The calculation gives only differences, so each functional is made to match one measured line of each element, which no shift depends on: Al 2p3/2 at 72.7 eV from the Fermi level in aluminium (as given by Preobrajenski et al., 2021), with HSE06 made to match r²SCAN on AlCl3 gas instead; C 1s at 290.84 eV in CH4 gas (as given by Wang and Chong, 2025); O 1s at 539.9 eV in H2O gas (as given by Ozaki et al., 2016); Si 2p3/2 at 107.1 eV in SiH4 gas (our estimate from the 107.3 eV that Ozaki et al., 2016 give for Si 2p, which we take for the doublet's centre). ", "known_errors": "Our lab check was on OH, water and small molecules on oxides, half of them on TiO₂. r²SCAN missed 14 measured shifts between two lines of one element in one sample by 0.30 eV on average, or 11% of their mean size (HSE06 by 0.31 eV and PBEsol by 0.29 eV), and by 1.1 at most, and had the right sign in 14 of the 14 of 0.2 eV or more. It missed 4 distances between lines of unlike elements by 0.34 eV on average, or 0.16% (HSE06 by 0.26 eV and PBEsol by 0.53 eV), and by 0.5 at most. That met our own marks. It had no case like this one, with such a species on this sort of substrate, so these values' errors may be larger. The scale of Al is set in a metallic crystal, and carries over to other materials less well. On such scales r²SCAN's binding energies of gases were off from measurements by -0.1 to +0.1 eV for Sn, -1.2 to -0.3 eV for Ti, -1.1 to -0.3 eV for Cr, +0.3 to +0.4 eV for Fe and +0.2 to +0.9 eV for Co (at most 0.3%), and no other element was tested. A distance between such a line and another element's has that error too, and shifts between like compounds should be surer. On the molecules by which we chose the PAW files, r²SCAN's shifts differed on average from those of all-electron PySCF, whose whole core relaxes, by 0.15 eV for Al (6%; 6 molecules; 0.09 eV in the final-state part alone), 0.05 eV for C (1%; 10 molecules; 0.03 eV in the final-state part alone), 0.03 eV for O (2%; 8 molecules; 0.05 eV in the final-state part alone) and 0.18 eV for Si (7%; 6 molecules; 0.11 eV in the final-state part alone). In tests on a few insulators and semiconductors, a line moved by 0.03 eV on average and 0.16 at most with the holes twice as far apart, at the same coverage (21 holes, in PBEsol); by 0.03 eV on average and 0.10 at most with a thicker slab (9 holes, in PBEsol); by 0.01 eV on average and 0.08 at most with a finer k-mesh (15 holes, in PBEsol); by 0.03 eV on average and 0.13 at most with a cutoff of 600 eV and exact projectors (9 holes, in r²SCAN). Between our thin slabs of one compound, the distance of the substrate's own lines from each other varies by up to about 0.4 eV (0.7 in SrTiO₃). No shift of a surface species from a free molecule was checked against measurements, and such a one also has the error of the face's vacuum level. The lines are for this coverage, and include the field of the species in the other cells. In three PBEsol tests outside metals, a quarter of the coverage moved a line by 0.14 to 0.37 eV, or 14 to 27% of the species' change to the vacuum level. A line also depends on its structure: bonds 0.02 Å shorter moved one molecule's Hf 4f by 0.22 eV.", "substrate": {"about": "Its own lines are of a hole on one atom near the clean slab's middle, which is only 5 Å under its outermost atoms, moved by their initial-state shifts to the mean of that element's atoms there.", "binding_energy_eV": {"Si 2p3/2": {"r²SCAN": 108.79, "HSE06": 108.83, "PBEsol": 108.53}, "O 1s": {"r²SCAN": 538.12, "HSE06": 538.09, "PBEsol": 538.08}}, "electronic_permittivity_in_the_slab's_middle_in_r²SCAN": 2.4, "change_of_the_vacuum_level_from_the_clean_face's_in_r²SCAN_eV": 0.21}, "lines": [{"line": "Al 2p3/2", "atom": "Al1", "which_is": "Al in AlMe3, bonded to 3 C, and to O of the surface", "atoms_like_it_with_itself": 1, "bond_lengths_ang": {"C": [1.97, 1.98, 1.98], "surface O": [1.97]}, "height_over_the_clean_face's_outermost_heavy_atom_ang": 1.9, "binding_energy_eV": {"r²SCAN": 77.99, "HSE06": 77.93, "PBEsol": 77.9}, "shifts": [{"from": "free AlMe3's Al bonded to 3 C", "eV": {"r²SCAN": -1.35, "HSE06": -1.37, "PBEsol": -1.42}, "initial-state_part_in_r²SCAN_eV": -0.46, "final-state_part_in_r²SCAN_eV": -0.89}], "in_r²SCAN": {"bader_charge_without_and_with_the_hole_e": [2.32, 2.43], "species'_gain_of_bader_electrons_with_the_hole": 0.12, "correction_for_the_hole's_images_already_included_eV": 2.73}}, {"line": "C 1s", "atom": "C2", "which_is": "C in AlMe3, bonded to 3 H and Al", "atoms_like_it_with_itself": 1, "bond_lengths_ang": {"H": [1.09, 1.1, 1.1], "Al": [1.97]}, "height_over_the_clean_face's_outermost_heavy_atom_ang": 2.5, "binding_energy_eV": {"r²SCAN": 288.32, "HSE06": 288.34, "PBEsol": 288.39}, "shifts": [{"from": "free AlMe3's C bonded to 3 H and Al", "eV": {"r²SCAN": -1.14, "HSE06": -1.14, "PBEsol": -1.15}, "initial-state_part_in_r²SCAN_eV": -0.47, "final-state_part_in_r²SCAN_eV": -0.67}], "in_r²SCAN": {"bader_charge_without_and_with_the_hole_e": [-0.73, -1.36], "species'_gain_of_bader_electrons_with_the_hole": 0.06, "correction_for_the_hole's_images_already_included_eV": 2.79}}, {"line": "C 1s", "atom": "C3", "which_is": "C in AlMe3, bonded to 3 H and Al", "atoms_like_it_with_itself": 2, "bond_lengths_ang": {"H": [1.09, 1.1, 1.1], "Al": [1.98]}, "height_over_the_clean_face's_outermost_heavy_atom_ang": 2.4, "binding_energy_eV": {"r²SCAN": 288.75, "HSE06": 288.78, "PBEsol": 288.82}, "shifts": [{"from": "free AlMe3's C bonded to 3 H and Al", "eV": {"r²SCAN": -0.7, "HSE06": -0.7, "PBEsol": -0.72}, "initial-state_part_in_r²SCAN_eV": 0.0, "final-state_part_in_r²SCAN_eV": -0.7}], "in_r²SCAN": {"bader_charge_without_and_with_the_hole_e": [-0.62, -1.34], "species'_gain_of_bader_electrons_with_the_hole": 0.07, "correction_for_the_hole's_images_already_included_eV": 2.78}}, {"line": "O 1s", "atom": "O4", "which_is": "surface O bonded to H and Si, and to Al of the species", "atoms_like_it_with_itself": 1, "bond_lengths_ang": {"H": [1.01], "Si": [1.64], "species Al": [1.97]}, "hydrogen_bonds": ["donated to O, 1.56 Å from the H"], "height_over_the_clean_face's_outermost_heavy_atom_ang": 0.0, "binding_energy_eV": {"r²SCAN": 538.9, "HSE06": 538.87, "PBEsol": 538.8}, "shifts": [{"from": "the substrate's own line", "eV": {"r²SCAN": 0.78, "HSE06": 0.78, "PBEsol": 0.72}, "initial-state_part_in_r²SCAN_eV": 0.63, "final-state_part_in_r²SCAN_eV": 0.15}], "in_r²SCAN": {"bader_charge_without_and_with_the_hole_e": [-1.58, -0.93], "correction_for_the_hole's_images_already_included_eV": 2.53}}], "agreement_of_the_functionals": {"shifts_whose_sign_they_agree_on": 4, "shifts_whose_sign_they_disagree_on": 0, "their_mean_span": "0.04 eV, or 4% of the shifts' mean size"}, "clean_face's_top_atoms'_binding_energies_in_r²SCAN_eV": ["O bonded to H and Si, 0.0 Å deep: 538.27", "O bonded to H and Si, 0.3 Å deep: 538.90", "O bonded to 2 Si, 1.1 Å deep: 538.25", "O bonded to 2 Si, 1.6 Å deep: 538.41", "O bonded to 2 Si, 2.6 Å deep: 538.11"], "structure": {"about": "In Å, with z along the outward normal. The atoms with lines are numbered, and the rest of the species and the slab's nearest atoms follow.", "cell_ang": [[11.121, 0.0, 0.0], [0.937, 11.766, 0.0], [0.0, 0.0, 23.0]], "atoms": ["Al1 0.00 0.00 0.00", "C2 -1.56 1.04 0.61", "C3 1.79 0.72 0.47", "O4 -0.07 0.42 -1.93", "C -0.15 -1.98 -0.03", "H -0.51 -2.38 0.93", "H 0.83 -2.43 -0.20", "H -0.86 -2.33 -0.79", "H 2.61 0.03 0.28", "H 1.86 0.96 1.54", "H 1.99 1.68 -0.02", "H -1.38 2.12 0.57", "H -2.46 0.84 0.01", "H -1.82 0.81 1.64", "H -0.41 1.36 -2.05", "Si 0.04 -0.50 -3.29", "H 2.96 0.84 -1.44", "H 0.28 -3.77 -1.49", "O -0.92 2.82 -2.26", "O 0.58 0.47 -4.45", "O 1.08 -1.68 -3.00", "H -1.82 2.92 -1.90", "H -2.99 -3.44 -1.89", "O -1.39 -1.16 -3.65", "O 3.37 0.49 -2.25", "O 0.75 -4.20 -2.22", "H 4.04 -1.07 -1.91", "O -2.64 -4.35 -1.86", "O -3.53 -1.81 -2.25", "O -4.04 2.75 -1.88", "O -3.12 0.68 -3.07", "Si 1.31 -3.23 -3.41", "O 4.45 -1.96 -1.88", "Si -2.97 -0.87 -3.46"]}, "run_times": ["the ground state of a slab in VASP, in PBEsol and then r²SCAN and then HSE06, with its answer to a field (133 atoms): 1,066 s on 16 vCPUs (AMD EPYC).", "a core hole of a slab in VASP, in PBEsol and then r²SCAN and then HSE06, 4 runs (133 atoms): 507 to 701 s each on 16 vCPUs (AMD EPYC, Intel Xeon)."]}